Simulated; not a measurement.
{"formula": "BiMgSe2I", "space_group": "C2/m", "property": "effective masses", "method": {"name": "r²SCAN+rVV10 without spin–orbit coupling or phonons, as the bare bands' conductivity masses, averaged over each edge's carriers at 300 K", "program": "The DFT code and BoltzTraP2 26.3.1", "known_error": "Without spin–orbit coupling, masses in compounds of Tl, Pb, Bi, Po or At can be far off, and in our tests on two lead chalcogenides were about four times the measured ones or more."}, "notes": ["A carrier's mass is the harmonic mean over directions.", "The distance to the next band is the least at one k-point, among the states within 0.1 eV of the edge.", "Spin–orbit coupling on its heavy atoms can change the masses markedly.", "Coordinates of k are in the reciprocal axes of the conventional cell.", "The remaining notes are on the crystal's structure and ground state.", "Without spin–orbit coupling, the gap in r²SCAN+rVV10 of a compound of Pb, Bi or Po can be far wider than the real one, as it is in PbTe and Bi₂Te₃.", "With spin–orbit coupling a gap in r²SCAN+rVV10 is usually too narrow, so it needn't be nearer the real one than the gap without."], "values": {"electron_mass_mₑ": 0.37, "electron_masses_by_direction_mₑ": {"along b": 0.17, "at 9° from the normal to the ab plane": 0.61, "at 9° from a": 1.7}, "electron_density_of_states_mass_mₑ": 0.81, "effective_density_of_conduction_states_at_300_K_per_cm3": 1.8e+19, "conduction_bottom_at": "near k = (0.63, 0, −0.02)", "distance_to_the_next_conduction_band_eV": 0.42, "hole_mass_mₑ": 0.94, "hole_masses_by_direction_mₑ": {"along [101]": 0.54, "along b": 0.85, "at 17° from [10−1]": 5.6}, "hole_density_of_states_mass_mₑ": 3.4, "effective_density_of_valence_states_at_300_K_per_cm3": 1.6e+20, "valence_top_at": "near k = (0.63, 0, −0.02)", "distance_to_the_next_valence_band_eV": 0.07}, "structure": {"cell": {"a": 13.421, "b": 4.116, "c": 10.134, "beta": 91.46}, "sites": [["Bi", "4i", 0.2901, 0, 0.1898], ["Mg", "2a", 0, 0, 0], ["Mg", "2c", 0, 0, 0.5], ["Se", "4i", 0.0719, 0, 0.756], ["Se", "4i", 0.3629, 0, 0.943], ["I", "4i", 0.3629, 0, 0.5719]], "relaxed_in": "r²SCAN+rVV10", "starting_structure": "a calculated one, made by putting other elements into a structure from the Materials Project or the Crystallography Open Database and relaxing it with the learned potential PET-OMat"}, "ground_state": {"method": "r²SCAN+rVV10", "program": "dft", "energy_above_hull_meV_per_atom": 0, "magnetic_order": "none"}, "run_times": {"this_property": ["r²SCAN+rVV10 single point with band energies, 6 runs (10 atoms, 40 k-points): from 12 s (bands at 56 k-points) to 27 s (bands at 320 k-points) on 16 vCPUs (Intel Xeon), summing to 1.9 min.", "r²SCAN+rVV10 single point with band energies (10 atoms, 40 k-points, bands at 2 k-points): 12 s on 4 vCPUs (Intel Xeon).", "BoltzTraP2, band interpolation and Boltzmann transport (10 atoms, 7 bands, 803 irreducible k-points): 25 s on 4 vCPUs (AMD EPYC).", "Together these used 34 vCPU-minutes."]}}